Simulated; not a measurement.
{"formula": "SnO2", "space_group": "P4_2/mnm", "property": "sound speeds, the Debye temperature, and rough estimates of the thermal conductivity", "method": {"name": "Christoffel's equation for sound, starting from the crystal as relaxed in SCAN", "program": "VASP 6.6.1", "in_general": "The elastic constants, from strained cells in the ground state's own method, give the speeds and the Debye temperature. Cahill's model gives the conductivity of a glass, and Slack's formula a rough one for the crystal, with no scattering calculated and the anharmonicity guessed from Poisson's ratio. In our test on 51 measured crystals, with r²SCAN's elastic constants, Slack's was typically off by a factor of 2.6, either way. The ground state's own program gives the stresses. Our own scripts fit the elastic constants to them, and apply the published formulas."}, "values": {"longitudinal_sound_speed_of_a_polycrystal_in_km/s": null, "shear_sound_speed_of_a_polycrystal_in_km/s": null, "Debye_mean_of_the_sound_speeds_in_km/s": null, "highest_sound_speed_in_any_direction_in_km/s": null, "lowest_sound_speed_in_any_direction_in_km/s": null, "acoustic_impedance_of_a_polycrystal_in_MRayl": null, "Debye_temperature_from_the_elastic_constants_in_K": null, "least_lattice_thermal_conductivity_at_300_K_by_Cahill's_model_in_W/(m_K)": null, "lattice_thermal_conductivity_at_300_K_by_Slack's_formula_in_W/(m_K)": null}, "structure": {"cell": {"a": 4.756, "c": 3.198}, "sites": [["Sn", "2a", 0, 0, 0], ["O", "4f", 0.3059, 0.3059, 0]], "relaxed_in": "SCAN", "starting_structure": "a measured one from the Crystallography Open Database"}, "notes_on_the_results": {"notes": ["Sound, from the elastic constants by VASP's SCAN: not settled. Two cells with opposite strains lie on average 0.20 meV per atom lower than they would if their stress were linear in the strain, so the stresses give no reliable elastic constants. That happens where the atoms are about to shift off their places, and any strain of that kind tips them."]}, "run_times": {"this_calculation": ["The learned potential PET-OMat, finite-difference Hessian to precondition DFT's relaxation, 5 runs (6 atoms): 9 s each on 4 vCPUs (AMD EPYC), summing to 45 s.", "VASP, SCAN relaxation in a fixed cell for the elastic constants, 2 runs (6 atoms, 250 k-points): 3.2 min (5 steps) and 5.1 min (6 steps) on 16 vCPUs (AMD EPYC).", "VASP, SCAN relaxation in a fixed cell for the elastic constants, 3 runs (6 atoms, 250 k-points): from 92 s (1 step) to 5.0 min (2 steps) on 4 vCPUs (AMD EPYC), summing to 11 min.", "Together these used 3.0 vCPU-hours."]}}